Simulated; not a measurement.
{"material": "amorphous SiO₂ on 4H-SiC", "family": "amorphous insulators on GaN and silicon carbide", "design": {"channel": "4H-SiC", "host": "Si", "guest": null, "share": 0.5, "nitrogen": 0}, "what": "one cell of amorphous SiO₂", "formula": "O78Si39", "method": "Quenched from the melt with the learned potential PET-MAD, which also gave the vibrations, and relaxed with its cell in r²SCAN (our DFT code). The gap with vibrations is from one snapshot, so its difference from the gap at rest is noisy. A gap is at Γ. It passes over one filled level for every 20 anions, and up to as many empty ones that are spread over fewer than ten atoms. The optical permittivity is from r²SCAN in VASP.", "check_against_measurements": {"summary": "Barriers for holes were compared with 18 photoemission values from three groups, mostly of simple oxides on GaN. A change of insulator within one group's values was 0.63 eV off, against 1.03 eV for predicting no change, but among the metal oxides alone it was hardly better than predicting no change. Barriers for electrons failed the same check (1.6 eV off, no better than no change), and oxynitrides, the interface's own dipole and the other properties are unchecked.", "properties": {"barrier for holes": {"bar": "missed, with an error in a change of 0.63 eV, where 0.5 was allowed and predicting no change gives 1.03", "least_change_taken_as_resolved": "0.65 eV"}}, "failed": {"barrier for electrons": "an error in a change of 1.63 eV, against a bar of 0.50 and 1.60 for predicting no change"}}, "caveats": ["The hybrid's gaps of these glasses can miss those of real films by about 2 eV either way. Silica's is 9.9 eV against a measured 8.9 (Afanas'ev and Stesmans, 2000), and MgO's barriers on GaN are 2.3 eV for holes and 0.1 for electrons, against a measured 1.2 and 2.8 (Supardan and colleagues, 2019)."], "caution": "Some of these results are doubtful; see the notes after them.", "quench_ps": 13.8, "partly_crystallised": false, "density_g_cm3": 2.345, "optical_permittivity_zz": 2.197, "gap_ev": {"r2scan": 6.248, "hse06": 7.384, "dielectric_dependent_pbe0": 10.328, "dielectric_dependent_pbe0_with_vibrations": 9.811}, "cations": {"Si": {"anions_around": 4.0, "median_bond_angstrom": 1.621}}, "largest_force_left_ev_angstrom": 0.046, "structure_from_learned_potential": {"lattice_angstrom": [[11.868, 0.0, 0.0], [0.0, 11.868, 0.0], [0.0, 0.0, 11.868]], "sites_fractional": [["Si", 0.2954, 0.1664, 0.3173], ["O", 0.81, 0.5908, 0.5047], ["Si", 0.3442, 0.5125, 0.9512], ["O", 0.6058, 0.2927, 0.7143], ["O", 0.8273, 0.3628, 0.5552], ["O", 0.7579, 0.8994, 0.834], ["O", 0.3881, 0.5511, 0.076], ["Si", 0.695, 0.4568, 0.0981], ["O", 0.4188, 0.1836, 0.375], ["Si", 0.0142, 0.9863, 0.766], ["O", 0.5013, 0.1386, 0.5821], ["O", 0.2874, 0.0523, 0.2479], ["O", 0.3981, 0.2312, 0.7602], ["O", 0.8857, 0.7281, 0.7496], ["Si", 0.7107, 0.7154, 0.0253], ["O", 0.9366, 0.098, 0.7624], ["O", 0.9809, 0.4926, 0.9241], ["O", 0.6952, 0.5788, 0.0326], ["O", 0.1625, 0.7981, 0.4055], ["O", 0.7479, 0.9603, 0.2735], ["O", 0.1761, 0.4148, 0.3596], ["O", 0.2495, 0.4916, 0.5496], ["O", 0.0512, 0.4073, 0.5424], ["O", 0.7727, 0.7586, 0.3584], ["O", 0.5775, 0.4842, 0.8251], ["Si", 0.0903, 0.5774, 0.9321], ["Si", 0.7469, 0.2027, 0.032], ["O", 0.0295, 0.1498, 0.9554], ["Si", 0.5158, 0.0728, 0.0136], ["Si", 0.14, 0.482, 0.4723], ["Si", 0.2441, 0.7775, 0.2946], ["O", 0.6293, 0.137, 0.0604], ["Si", 0.3618, 0.2516, 0.8894], ["O", 0.0224, 0.1356, 0.2635], ["O", 0.0799, 0.5992, 0.435], ["O", 0.4355, 0.9794, 0.4316], ["Si", 0.904, 0.1922, 0.224], ["Si", 0.5798, 0.7875, 0.6385], ["O", 0.609, 0.6534, 0.4522], ["O", 0.7851, 0.4203, 0.8097], ["O", 0.0818, 0.6661, 0.8299], ["Si", 0.4638, 0.4986, 0.1759], ["Si", 0.0642, 0.1335, 0.395], ["O", 0.5641, 0.9886, 0.9195], ["Si", 0.4856, 0.2505, 0.6585], ["O", 0.9726, 0.8946, 0.8592], ["O", 0.2601, 0.2608, 0.2249], ["O", 0.211, 0.5152, 0.9248], ["Si", 0.4666, 0.8479, 0.413], ["O", 0.411, 0.5248, 0.6792], ["Si", 0.1143, 0.5795, 0.1697], ["O", 0.5717, 0.8427, 0.3259], ["O", 0.1388, 0.0226, 0.814], ["Si", 0.9331, 0.1886, 0.863], ["Si", 0.7344, 0.7016, 0.4757], ["Si", 0.498, 0.0989, 0.4511], ["Si", 0.9043, 0.4445, 0.2442], ["Si", 0.9995, 0.6563, 0.7213], ["Si", 0.9213, 0.437, 0.812], ["O", 0.7062, 0.786, 0.5806], ["O", 0.0899, 0.6418, 0.0517], ["Si", 0.1558, 0.0987, 0.9295], ["Si", 0.6966, 0.8332, 0.2723], ["Si", 0.4916, 0.5771, 0.773], ["O", 0.7003, 0.7768, 0.148], ["O", 0.2543, 0.8591, 0.1824], ["O", 0.8403, 0.1464, 0.1145], ["O", 0.8338, 0.7438, 0.9688], ["O", 0.7377, 0.34, 0.0406], ["O", 0.6677, 0.483, 0.6305], ["O", 0.4422, 0.5186, 0.4544], ["O", 0.3778, 0.3819, 0.9268], ["O", 0.568, 0.8832, 0.7346], ["O", 0.9911, 0.5454, 0.2178], ["O", 0.1953, 0.1663, 0.4109], ["O", 0.9958, 0.9379, 0.6397], ["O", 0.4298, 0.9966, 0.0928], ["Si", 0.664, 0.4136, 0.7474], ["O", 0.3679, 0.776, 0.3524], ["O", 0.1806, 0.4604, 0.1492], ["Si", 0.8628, 0.8144, 0.8541], ["O", 0.4255, 0.3381, 0.5724], ["O", 0.3772, 0.4321, 0.2557], ["O", 0.0744, 0.7034, 0.6173], ["O", 0.197, 0.6585, 0.2443], ["O", 0.9677, 0.3091, 0.8076], ["O", 0.2341, 0.2075, 0.9043], ["O", 0.9839, 0.2189, 0.466], ["O", 0.2129, 0.0251, 0.0318], ["O", 0.6571, 0.4482, 0.4153], ["O", 0.6294, 0.0884, 0.4142], ["O", 0.814, 0.1669, 0.3262], ["O", 0.9349, 0.3221, 0.1929], ["O", 0.779, 0.4794, 0.2043], ["O", 0.8042, 0.1847, 0.9092], ["Si", 0.6243, 0.8846, 0.8588], ["Si", 0.952, 0.9391, 0.5096], ["O", 0.4069, 0.6069, 0.8744], ["O", 0.5652, 0.4235, 0.1249], ["O", 0.486, 0.8063, 0.5419], ["O", 0.4406, 0.1745, 0.9673], ["Si", 0.2478, 0.3935, 0.2464], ["O", 0.9577, 0.8068, 0.4708], ["Si", 0.7553, 0.053, 0.3752], ["Si", 0.5591, 0.544, 0.393], ["Si", 0.2965, 0.9822, 0.1332], ["Si", 0.7455, 0.4686, 0.5204], ["O", 0.6169, 0.7724, 0.9406], ["O", 0.8303, 0.9962, 0.4779], ["O", 0.0468, 0.0083, 0.4414], ["O", 0.9585, 0.5244, 0.712], ["Si", 0.0704, 0.7276, 0.481], ["O", 0.9084, 0.4204, 0.377], ["O", 0.5324, 0.5792, 0.2634], ["Si", 0.9443, 0.3466, 0.486], ["Si", 0.382, 0.4662, 0.5629], ["O", 0.5602, 0.6762, 0.7134]]}, "structure_after_r2scan": {"lattice_angstrom": [[11.677, -0.047, -0.124], [-0.047, 11.841, 0.264], [-0.124, 0.264, 12.008]], "sites_fractional": [["Si", 0.2938, 0.1655, 0.3142], ["O", 0.8107, 0.5881, 0.5017], ["Si", 0.3474, 0.5078, 0.945], ["O", 0.6135, 0.2849, 0.715], ["O", 0.826, 0.3562, 0.553], ["O", 0.7572, 0.9005, 0.8327], ["O", 0.3916, 0.5432, 0.0683], ["Si", 0.6923, 0.4537, 0.0974], ["O", 0.4183, 0.1881, 0.3726], ["Si", 0.0094, 0.988, 0.7678], ["O", 0.5019, 0.1413, 0.5792], ["O", 0.299, 0.0619, 0.2351], ["O", 0.4057, 0.2198, 0.7623], ["O", 0.8861, 0.7289, 0.7574], ["Si", 0.7034, 0.7186, 0.0286], ["O", 0.934, 0.1024, 0.7616], ["O", 0.9806, 0.4956, 0.9256], ["O", 0.6847, 0.5811, 0.0366], ["O", 0.1527, 0.8003, 0.4027], ["O", 0.7419, 0.9649, 0.2701], ["O", 0.1779, 0.4223, 0.3676], ["O", 0.2485, 0.4939, 0.5577], ["O", 0.0516, 0.4001, 0.5467], ["O", 0.7699, 0.7595, 0.3545], ["O", 0.5776, 0.4736, 0.8194], ["Si", 0.0925, 0.5801, 0.9349], ["Si", 0.7514, 0.2049, 0.0289], ["O", 0.0315, 0.142, 0.953], ["Si", 0.5201, 0.0688, 0.0098], ["Si", 0.138, 0.4827, 0.4787], ["Si", 0.2396, 0.7795, 0.2994], ["O", 0.6372, 0.1294, 0.056], ["Si", 0.3649, 0.2484, 0.8852], ["O", 0.0229, 0.1301, 0.2694], ["O", 0.0733, 0.6004, 0.4448], ["O", 0.4338, 0.9797, 0.4358], ["Si", 0.908, 0.1946, 0.2246], ["Si", 0.5877, 0.7875, 0.6398], ["O", 0.6057, 0.6516, 0.4475], ["O", 0.7893, 0.4195, 0.8081], ["O", 0.088, 0.6716, 0.832], ["Si", 0.4639, 0.4924, 0.1742], ["Si", 0.0648, 0.1271, 0.4001], ["O", 0.5609, 0.9944, 0.9085], ["Si", 0.4895, 0.2467, 0.6598], ["O", 0.9724, 0.8956, 0.8652], ["O", 0.242, 0.2651, 0.2324], ["O", 0.2109, 0.5129, 0.9286], ["Si", 0.4651, 0.8485, 0.4169], ["O", 0.4242, 0.5452, 0.6634], ["Si", 0.1111, 0.5865, 0.1709], ["O", 0.5656, 0.8463, 0.3253], ["O", 0.1388, 0.0229, 0.8107], ["Si", 0.9355, 0.1895, 0.8612], ["Si", 0.7337, 0.7001, 0.4723], ["Si", 0.4962, 0.1011, 0.4514], ["Si", 0.9056, 0.445, 0.2457], ["Si", 0.0024, 0.6623, 0.7251], ["Si", 0.9267, 0.4393, 0.8132], ["O", 0.7107, 0.7832, 0.5748], ["O", 0.0913, 0.6463, 0.0493], ["Si", 0.1584, 0.0949, 0.9241], ["Si", 0.6903, 0.8365, 0.2693], ["Si", 0.4995, 0.5772, 0.7693], ["O", 0.6922, 0.7811, 0.1475], ["O", 0.2551, 0.864, 0.1889], ["O", 0.8499, 0.1527, 0.1123], ["O", 0.8295, 0.7434, 0.9739], ["O", 0.736, 0.3418, 0.0366], ["O", 0.6684, 0.4792, 0.6273], ["O", 0.435, 0.5159, 0.445], ["O", 0.379, 0.3795, 0.9154], ["O", 0.5694, 0.8859, 0.7275], ["O", 0.9861, 0.5534, 0.2183], ["O", 0.2006, 0.1498, 0.412], ["O", 0.9817, 0.9369, 0.6471], ["O", 0.4384, 0.9876, 0.0908], ["Si", 0.667, 0.4082, 0.7449], ["O", 0.3627, 0.7747, 0.3634], ["O", 0.1749, 0.467, 0.1554], ["Si", 0.8617, 0.8135, 0.8585], ["O", 0.4269, 0.3445, 0.5833], ["O", 0.376, 0.4269, 0.2547], ["O", 0.0775, 0.7102, 0.6208], ["O", 0.1932, 0.6624, 0.248], ["O", 0.9762, 0.3125, 0.8104], ["O", 0.2342, 0.2066, 0.8958], ["O", 0.9866, 0.2153, 0.465], ["O", 0.2191, 0.0209, 0.0264], ["O", 0.6535, 0.4463, 0.415], ["O", 0.6268, 0.0915, 0.411], ["O", 0.8118, 0.1696, 0.3203], ["O", 0.9441, 0.3258, 0.198], ["O", 0.7771, 0.4728, 0.2033], ["O", 0.8063, 0.1898, 0.9078], ["Si", 0.621, 0.8889, 0.8541], ["Si", 0.9433, 0.9362, 0.5162], ["O", 0.4101, 0.6021, 0.865], ["O", 0.5641, 0.4137, 0.1308], ["O", 0.4896, 0.8009, 0.544], ["O", 0.4413, 0.1745, 0.973], ["Si", 0.2418, 0.3972, 0.2537], ["O", 0.9484, 0.8051, 0.4783], ["Si", 0.7508, 0.0545, 0.37], ["Si", 0.5554, 0.5434, 0.3882], ["Si", 0.3035, 0.9825, 0.1312], ["Si", 0.7446, 0.4651, 0.5187], ["O", 0.6096, 0.7781, 0.9413], ["O", 0.8231, 0.9952, 0.4757], ["O", 0.0444, 0.0031, 0.4528], ["O", 0.9648, 0.5294, 0.7136], ["Si", 0.0653, 0.7289, 0.4849], ["O", 0.9105, 0.4197, 0.3776], ["O", 0.5314, 0.5771, 0.2571], ["Si", 0.9443, 0.3411, 0.4866], ["Si", 0.3843, 0.4724, 0.5622], ["O", 0.5809, 0.6778, 0.7243]]}, "notes_on_the_results": {"known_limit": "Against 12 measured cases on GaN and SiC, ten of this method's conduction edges were within about 0.8 eV, as often high as low. MgO's was about 3 eV too low, and that of an oxide of Al and Ti 1.5 eV too high. So a change in the barrier for electrons between insulators was no better than predicting none. "}, "run_times": ["r²SCAN and HSE06 on the channel's crystal in our DFT code (8 atoms): 8 s on 16 vCPUs (Intel Xeon).", "melt, quench and vibrations of the glass with PET-MAD, 6 runs (117 atoms): 2,438 to 2,602 s each on 4 vCPUs (AMD EPYC).", "r²SCAN relaxation of the glass in our DFT code, 6 runs (117 atoms): 114 to 294 s each on 16 vCPUs (AMD EPYC, Intel Xeon).", "levels of the glass in our DFT code, once with HSE06 and twice with dielectric-dependent PBE0, 6 runs (117 atoms): 205 to 374 s each on 16 vCPUs (AMD EPYC, Intel Xeon).", "melt and quench of the insulator on the channel with PET-MAD, 10 runs (288 atoms): 740 to 2,058 s each on 16 vCPUs (AMD EPYC, Intel Xeon).", "r²SCAN relaxation of the stack in our DFT code, 10 runs (384 atoms): 130 to 495 s each on 16 vCPUs (AMD EPYC, Intel Xeon)."]}